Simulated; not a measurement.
{"formula": "CuGaS2", "space_group": "I-42d", "property": "Seebeck coefficient against doping and temperature", "of": {"carriers": "electrons"}, "method": {"name": "Boltzmann equation at a constant relaxation time, on HSE06's bands with spin–orbit coupling, as our own script fitted them to its levels and r²SCAN's", "program": "The DFT code and BoltzTraP2 26.3.1", "known_error": "In our only tests with gaps over 1 eV in r²SCAN, on three oxides and TiCoSb, whose gaps reach 2.2 eV, it fell short of all 14 measured coefficients, typically by a third."}, "notes": ["BoltzTraP2 interpolated the bands from 168 k-points that symmetry leaves distinct, and misses further points near the edges by about 2 meV.", "Each mass is that of one parabolic band with as many electrons and the same conductivity or Seebeck coefficient.", "The values without an axis are for grains of all orientations side by side.", "While one sign of carrier conducts, the coefficient depends on how the relaxation time changes with energy, and not on its length. The second set of values has scattering in proportion to the density of states, which in doped crystals missed measurements by more, nearly always falling short, and sometimes had the wrong sign.", "The highest power factor is sought among the dopings of 10¹⁷ to 10²¹ per cm³ that give the coefficient the carriers' own sign, and leave the Fermi level within 0.5 eV of the gap.", "Doping only moves the Fermi level in the static crystal's bands, which is crude at 10²¹ per cm³. Phonon drag and polarons are left out, and whether the crystal can be so doped or so heated isn't calculated.", "The remaining notes are on the crystal's structure and ground state.", "r²SCAN puts Cu's and Ag's filled d levels too high, so such a compound's gap is typically 0.6 to 1.1 eV too narrow, and can close."], "caution": "Some of these results are doubtful; see the notes after them.", "structure": {"cell": {"a": 5.319, "c": 10.513}, "sites": [["Cu", "4a", 0, 0, 0], ["Ga", "4b", 0, 0, 0.5], ["S", "8d", 0.2501, 0.25, 0.125]], "relaxed_in": "r²SCAN", "starting_structure": "a measured one from the Crystallography Open Database"}, "values": {"net_doping_per_cm3": [1e+18, 1e+19, 1e+20, 1e+21], "seebeck_coefficient_microvolt_per_K": {"300 K": [-287, -116, -31, null], "600 K": [-378, -191, -62, null], "900 K": [-434, -243, -93, null]}, "seebeck_coefficient_with_scattering_by_density_of_states_microvolt_per_K": {"300 K": [-237, -78, -10, null], "600 K": [-323, -140, -22, null], "900 K": [-374, -184, -38, null]}, "seebeck_coefficient_by_axis_microvolt_per_K": {"a": {"300 K": [-287, -117, -31, null], "600 K": [-378, -191, -62, null], "900 K": [-435, -243, -93, null]}, "c": {"300 K": [-287, -116, -31, null], "600 K": [-378, -191, -62, null], "900 K": [-434, -242, -92, null]}}, "conductivity_over_relaxation_time_1e18_per_ohm_m_s": {"300 K": [0.14, 1.3, 9.9, null], "600 K": [0.13, 1.2, 9.6, null], "900 K": [0.12, 1.1, 9.2, null]}, "conductivity_over_relaxation_time_by_axis_1e18_per_ohm_m_s": {"a": {"300 K": [0.13, 1.3, 9.8, null], "600 K": [0.12, 1.2, 9.5, null], "900 K": [0.11, 1.1, 9.1, null]}, "c": {"300 K": [0.14, 1.3, 10, null], "600 K": [0.13, 1.2, 9.8, null], "900 K": [0.12, 1.2, 9.4, null]}}, "fermi_level_above_the_conduction_band_bottom_eV": {"300 K": [-0.02, 0.07, 0.33, null], "600 K": [-0.1, 0.04, 0.32, null], "900 K": [-0.2, 0.0, 0.3, null]}, "conductivity_mass_in_electron_masses": {"300 K": [0.21, 0.22, 0.29, null], "600 K": [0.22, 0.23, 0.29, null], "900 K": [0.24, 0.25, 0.31, null]}, "seebeck_mass_in_electron_masses": {"300 K": [0.2, 0.2, 0.22, null], "600 K": [0.2, 0.21, 0.23, null], "900 K": [0.21, 0.21, 0.24, null]}, "highest_power_factor_over_relaxation_time_1e10_W_per_m_K2_s": {"300 K": 1.8, "600 K": 4.8, "900 K": 8.5}, "doping_at_that_power_factor_per_cm3": {"300 K": 7e+18, "600 K": 2e+19, "900 K": 4e+19}, "seebeck_coefficient_at_that_power_factor_microvolt_per_K": {"300 K": -136, "600 K": -138, "900 K": -138}, "gap_of_these_bands_eV": 2.15}, "ground_state": {"method": "r²SCAN", "program": "dft", "energy_above_hull_meV_per_atom": 0, "magnetic_order": "none"}, "notes_on_the_results": {"notes": ["The bands are r²SCAN's, corrected by a fit to HSE06's own levels at 45 k-points. Near the edges the fit misses a point that is left out of it by about 2 meV, on average.", "The bands have a gap of 2.15 eV, against a gap of 1.24 eV in r²SCAN with spin–orbit coupling.", "Within 0.3 eV of their bottom, the conduction bands have minima at Γ (one valley).", "A null Seebeck coefficient at one doping is where the Fermi level would lie over 0.5 eV beyond the gap, which wasn't calculated."]}, "run_times": {"this_property": ["r²SCAN+SOC single point with band energies, 4 runs (8 atoms, 75 k-points): from 22 s (bands at 30 k-points) to 30 s (bands at 78 k-points) on 16 vCPUs, summing to 1.7 min.", "r²SCAN+SOC single point with band energies, 2 runs (8 atoms, 75 k-points): 27 s (bands at 8 k-points) and 57 s (bands at 3 k-points) on 4 vCPUs (Intel Xeon).", "Gaussian-process model of a hybrid's correction to the bands, 3 runs: 2 s each on 4 vCPUs (AMD EPYC), summing to 6 s.", "HSE06+SOC single point with band energies, 2 runs (8 atoms, 32 k-points, light settings): 3.5 min (bands at 16 k-points) and 7.3 min (bands at 21 k-points) on 16 vCPUs.", "BoltzTraP2, band interpolation and Boltzmann transport (8 atoms, 12 bands, 168 irreducible k-points): 14 s on 4 vCPUs (AMD EPYC).", "BoltzTraP2, band interpolation and search for valleys (8 atoms, 12 bands, 168 irreducible k-points): 14 s on 4 vCPUs (AMD EPYC).", "Together these used 3.5 vCPU-hours."]}}